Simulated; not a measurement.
{"title": "PF₃ breaking its P–F bond, on bare amorphous Al₂O₃", "sort": "an etchant's dissociation", "process": "chemical etching, by neutral molecules or atoms in a vacuum, with no ions, light or solvent", "equation": "the surface + PF₃(g) → F (on 1 Al) + PF₂ (on 1 O)", "notation": "A star marks an atom that is bound to the rest of the solid, a dot a dangling bond, and (g) one molecule or atom in the gas.", "surface": "bare amorphous Al₂O₃.", "molecules": ["PF₃, phosphorus trifluoride"], "series": [{"series": "A molecule breaks one of its bonds on a bare surface (the surface: bare amorphous Al₂O₃)", "what_changes": "the etchant", "here": "PF₃"}, {"series": "A molecule breaks one of its bonds on a bare surface (the etchant: PF₃)", "what_changes": "the surface and its site", "here": "bare amorphous Al₂O₃"}], "method": {"slab": "The slab was cut from a glass that the learned potential PET-MAD-S 1.6 quenched from the melt, and that r²SCAN+rVV10 relaxed to zero stress. Its lower part is held, and carries three split water molecules. That potential placed the water, and annealed the slab, and r²SCAN+rVV10 then chose among several forms. For this record DFT relaxed all but the 52 held atoms of the slab's 99 (Al₃₆H₆O₅₇), in a periodic cell of 10.36 by 10.70 Å at 90° (1.11 nm²) that is 27.5 Å high. The cell's sides and the held atoms' places were set beforehand, with our DFT code, another plane-wave PAW code.", "dft": "Plane-wave PAW DFT in VASP 6.6.1, with a cutoff of 500 eV, the Γ point alone, Gaussian smearing of 0.01 eV and a dipole correction. Each gas is one molecule in a box, at the same cutoff. The PAW datasets are VASP's Al, F_GW_new, H_GW, O_GW_new and P_h, whose projectors are applied in real space on slabs. Structures were converged on r²SCAN+rVV10's own forces, to 0.03 eV/Å unless a doubt says otherwise, by our optimiser, in which a learned potential only chooses the next point. Each energy is then a single point from a fresh start, with its total moment held at a whole number. Where a closed shell on a slab had orbitals that polarise easily, or a narrow gap, a start with opposed moments was tried too, and a triplet if that won, if the gap was narrow or, in r²SCAN+rVV10, if one atom had filled and empty levels close together. A molecule with a small gap was tried at other total moments. Other methods began from r²SCAN+rVV10's moments, and on a slab kept an open shell's total. The lowest state is given, and that search can miss a lower one. The values in HSE06-D3(BJ), rev-vdW-DF2 and RPBE are such single points on r²SCAN+rVV10's structures, and not those methods' own minima or saddles. RPBE has no dispersion term, so can put a state that dispersion binds, as it does a large adsorbed molecule, far too high. Short launches in RPBE start each run, seed its spins, and print the charges of r²SCAN+rVV10's orbitals, which they then hold still. Their energies and forces, of which VASP can warn, aren't used. HSE06's exact exchange is on VASP's coarser grid (PRECFOCK = Fast), which by an estimate puts about 1% of such cases off by 0.02 to 0.05 eV, or over 10% of a small value.", "search": "Paths were searched with the potential PET-MAD (PET-MAD-S 1.6, learned from r²SCAN without spin), with D3(BJ) added. From 16 choices of reacting atoms it relaxed 112 poses with the bonds half made, tried to climb from 20 of them to saddles, and drove the bonds from 10 other starts, and found 10 paths, repeats included. One of the lowest paths was then tried in DFT. Each saddle has a negative curvature in DFT, and was followed down on both sides. A lower path, or another reaction altogether, may exist. Any barrier between the gas and the path's start wasn't searched for in DFT. Beside those counts, a second search from 40 new starts, with another learned potential, offered DFT no further path. The lowest product was sought from poses of the whole gas, and then by 202 relaxations in another learned potential, with the fragments set down at random sites or as in like cases' products. DFT relaxed 5 of the forms that those searches gave. The times that are listed leave out those searches' runs on the potentials.", "zero_point_terms": "They are harmonic, from the vibrations of 9 atoms at and around the reacting bonds, with all the others held. DFT's are from central differences of 0.03 Å, which soften the turning of an X–H, so that a free H₂'s or HF's reads up to about 200i cm⁻¹. "}, "known_errors": ["This sort of step hasn't been checked against measurements. Where 17 saddles from the same search were set against experiments, mostly for small molecules on silicon and metals, r²SCAN+rVV10's energy from the gas was off by 0.38 eV on average (70% of their mean size), and too low in 16. These checks, and any counts of repeated searches, are from calculations in our DFT code, another code. The quickest 26 of 28 steps that were searched afresh in both codes had the same sort of outcome, though in one a search found only a part of the path. Their r²SCAN+rVV10 barriers and other energies differed by a mean 0.018 eV (under 2%), and by at most 0.05 eV but for two reaction energies (0.13 and 0.28 eV), whose searches probably found different products. The other 2 weren't compared.", "In a random 44 steps with a whole barrier, a harder search from another seed moved that by a mean 0.04 eV (3%), and lowered no highest saddle by over 0.05 eV, but in two it found only a barrier 0.3 or 0.5 eV (5 or 48%) higher. Of eight with a partial or stray path, it lowered one by 1.05 eV (75% of those barriers' mean). Of 11 with no barrier, it gave a saddle in one. ", "Energies are electronic ones, extrapolated to no smearing, with no zero-point, thermal or entropy terms and no spin–orbit coupling. They hold for this slab and coverage, and the slab's size wasn't varied for this case.", "The usual search tries only some starts, at nearby pairs of sites, so for a dissociation it can miss a much easier route, such as an attack from another side or by a farther atom."], "doubts": ["This is one patch of 1.1 nm² of one glass, whose sites differ from each other and from other patches'."], "reacting_bonds": {"mechanism_searched": "One P–F bond parts. The halves were drawn towards open atoms of the surface, but are free to end anywhere, or to part further.", "site_and_mechanism": "with F drawn to Al and P to O", "bonds_to_break": ["F101–P100"], "pairs_that_the_search_drew_together": ["Al88–F101", "O71–P100"]}, "outcome": "One saddle was found on the path. The lowest product found with no other bond of the gas parted is F (on 1 Al) + PF₂ (on 1 Al and 1 O).", "values": [{"quantity": "barrier", "definition": "The energy of the saddle less that of the path's start.", "eV": {"r²SCAN+rVV10": 0.07, "HSE06-D3(BJ)": 0.09, "rev-vdW-DF2": 0.06, "RPBE": 0.1}, "agreement": "The slab's 3 methods with dispersion span 0.03 eV.", "zero_point_term_to_add_eV": {"r²SCAN+rVV10": -0.01}}, {"quantity": "saddle's energy from the gas", "definition": "The energy of the saddle less that of the reactants apart. It's negative where the saddle lies below the gas's level.", "eV": {"r²SCAN+rVV10": -0.72, "HSE06-D3(BJ)": -0.62, "rev-vdW-DF2": -0.64, "RPBE": -0.11}, "agreement": "The slab's 3 methods with dispersion agree on the sign, and span 0.10 eV, or 14% of r²SCAN+rVV10's value. RPBE, without dispersion, has the same sign as r²SCAN+rVV10.", "zero_point_term_to_add_eV": {"r²SCAN+rVV10": 0.01}}, {"quantity": "reverse barrier", "definition": "The energy of the saddle less that of the path's end.", "eV": {"r²SCAN+rVV10": 1.54, "HSE06-D3(BJ)": 1.58, "rev-vdW-DF2": 1.39, "RPBE": 1.31}, "agreement": "The slab's 3 methods with dispersion span 0.19 eV, or 12% of r²SCAN+rVV10's value.", "zero_point_term_to_add_eV": {"r²SCAN+rVV10": -0.02}}, {"quantity": "adsorption energy", "definition": "The energy of the path's start less that of the reactants apart. It's negative where the gas binds, before it reacts. Only places near the reacting sites were searched.", "eV": {"r²SCAN+rVV10": -0.79, "HSE06-D3(BJ)": -0.7, "rev-vdW-DF2": -0.71, "RPBE": -0.22}, "agreement": "The slab's 3 methods with dispersion agree on the sign, and span 0.09 eV, or 11% of r²SCAN+rVV10's value. RPBE, without dispersion, has the same sign as r²SCAN+rVV10.", "zero_point_term_to_add_eV": {"r²SCAN+rVV10": 0.03}}, {"quantity": "reaction energy", "definition": "The energy of the path's end less that of the reactants apart. It's negative where the step releases energy. The product is the minimum in which this path ends, and may not be the lowest.", "eV": {"r²SCAN+rVV10": -2.26, "HSE06-D3(BJ)": -2.2, "rev-vdW-DF2": -2.03, "RPBE": -1.42}, "agreement": "The slab's 3 methods with dispersion agree on the sign, and span 0.23 eV, or 10% of r²SCAN+rVV10's value. RPBE, without dispersion, has the same sign as r²SCAN+rVV10.", "zero_point_term_to_add_eV": {"r²SCAN+rVV10": 0.04}}, {"quantity": "reaction energy to the lowest product found", "definition": "The energy of the same bond's splitting, to the lowest product of a separate search over sites and conformers, which a learned potential proposed and DFT relaxed. No path to that product was calculated. This case's series take this value. In it P100 is bonded to F102, O71 and F103; F101 is bonded to Al75. The lowest product also has O50–Al88 and O56–Al88 formed, and O67–Al75 parted, which its energy includes.", "eV": {"r²SCAN+rVV10": -2.68, "HSE06-D3(BJ)": -2.59, "rev-vdW-DF2": -2.56, "RPBE": -1.78}, "agreement": "The slab's 3 methods with dispersion agree on the sign, and span 0.12 eV, or 4% of r²SCAN+rVV10's value. RPBE, without dispersion, has the same sign as r²SCAN+rVV10."}], "rate_constants": {"about": "log₁₀ of rates in s⁻¹ over one saddle at one site, by harmonic transition-state theory. Each takes its method's energies, and r²SCAN+rVV10's quantum vibrations of the atoms that the zero-point terms cover, with those under 50 cm⁻¹ raised to that. The spread is that of the methods with dispersion. It isn't the whole error, since tunnelling, other paths, anharmonic motion and the other atoms' entropy are left out. None is given where a barrier is too low for the theory, or from a molecule that the method binds by under 3kT. They haven't been checked against measurements, and aren't rates of growth or etching.", "tables": [{"of": "From the gas over the saddle. It's for a free site and an ideal gas at 1 Torr, and holds while adsorbed molecules mostly desorb again. None is given where they would mostly fill the site.", "rates": [{"celsius": 600, "log10_per_second": {"r²SCAN+rVV10": null, "HSE06-D3(BJ)": 4.4, "rev-vdW-DF2": 4.6, "RPBE": 1.5}}]}, {"of": "From the path's start over the saddle. The molecule can desorb instead, so this doesn't rank gases by how readily they react.", "rates": [{"celsius": 25, "log10_per_second": {"r²SCAN+rVV10": 11.4, "HSE06-D3(BJ)": 11.1, "rev-vdW-DF2": 11.5, "RPBE": 10.9}, "spread_in_decades": 0.4}, {"celsius": 250, "log10_per_second": {"r²SCAN+rVV10": 11.9, "HSE06-D3(BJ)": 11.7, "rev-vdW-DF2": 12.0, "RPBE": 11.6}, "spread_in_decades": 0.3}, {"celsius": 600, "log10_per_second": {"r²SCAN+rVV10": 12.2, "HSE06-D3(BJ)": 12.1, "rev-vdW-DF2": 12.2, "RPBE": null}, "spread_in_decades": 0.1}]}, {"of": "Backwards from the path's end over the saddle.", "rates": [{"celsius": 25, "log10_per_second": {"r²SCAN+rVV10": -13.4, "HSE06-D3(BJ)": -14.1, "rev-vdW-DF2": -10.9, "RPBE": -9.5}, "spread_in_decades": 3.2}, {"celsius": 250, "log10_per_second": {"r²SCAN+rVV10": -2.3, "HSE06-D3(BJ)": -2.7, "rev-vdW-DF2": -0.9, "RPBE": -0.1}, "spread_in_decades": 1.8}, {"celsius": 600, "log10_per_second": {"r²SCAN+rVV10": 3.6, "HSE06-D3(BJ)": 3.4, "rev-vdW-DF2": 4.5, "RPBE": 5.0}, "spread_in_decades": 1.1}]}]}, "notes": ["In the potential, 4 of the 10 paths that were found reached the product with no saddle."], "states": {"about": "All of these are r²SCAN+rVV10's, unless a key names another method. An atom's number is its place in the cell, and a bonded neighbour is any atom within about 1.3 times the sum of the covalent radii, which at a saddle can be a mere contact. Energies count from the surface before the step, with any arriving gas far away. An imaginary wavenumber is from DFT's curvature along a direction that the optimiser's model gave, so its size is roughly a lower limit. A slab's gap and edges are those of the whole thin slab at its k-points, surface states and underside included, so they aren't the material's own. Where a molecule has no bound empty level, its LUMO is a state of its box. The dipole is the whole cell's, and is positive where its positive end is on top. Bader's charges are from VASP's smooth valence density, in basins that critic2 found, and in tests lay up to 0.23 e from those of our DFT code (about 6% of Si's, and 10% of H's). ", "in_order": [{"state": "the surface before the step", "is": "a minimum", "bonded_neighbours_Å": {"O71": "Al88 1.67, Al89 1.77", "Al88": "O71 1.67, O82 1.68, O61 1.76"}, "bader_charges_e": {"O71": -1.61, "Al88": 2.44}, "gap_eV": {"r²SCAN+rVV10": 4.3, "HSE06-D3(BJ)": 5.36}, "band_edges_from_the_vacuum_eV": {"r²SCAN+rVV10": {"highest_filled": -7.2, "lowest_empty": -2.9}, "HSE06-D3(BJ)": {"highest_filled": -8.05, "lowest_empty": -2.69}}, "dipole_e_Å": -0.66}, {"state": "the arriving gas", "is": "a molecule of PF₃", "lengths_Å": {"F101–P100": 1.57}, "bonded_neighbours_Å": {"P100": "F101 1.57, F102 1.57, F103 1.57", "F101": "P100 1.57"}, "bader_charges_e": {"P100": 2.4, "F101": -0.8}, "homo_lumo_gap_eV": {"r²SCAN+rVV10": 7.1, "HSE06-D3(BJ)": 8.04}}, {"state": "the path's start", "is": "a minimum", "energy_eV": -0.79, "lengths_Å": {"F101–P100": 1.77, "Al88–F101": 1.86, "O71–P100": 2.23}, "bonded_neighbours_Å": {"O71": "Al88 1.72, Al89 1.81", "Al88": "O82 1.68, O71 1.72, O61 1.77, F101 1.86", "P100": "F102 1.56, F103 1.59, F101 1.77", "F101": "P100 1.77, Al88 1.86"}, "bader_charges_e": {"O71": -1.54, "Al88": 2.48, "P100": 2.3, "F101": -0.83, "sum over the atoms from the gas": -0.12}, "gap_eV": {"r²SCAN+rVV10": 4.39, "HSE06-D3(BJ)": 5.39}, "dipole_e_Å": -0.64}, {"state": "the saddle", "is": "a saddle", "energy_eV": -0.72, "lengths_Å": {"F101–P100": 2.06, "Al88–F101": 1.75, "O71–P100": 1.88}, "bonded_neighbours_Å": {"O71": "Al88 1.77, Al89 1.86, P100 1.88", "Al88": "O82 1.69, O71 1.77, O61 1.78, F101 1.75", "P100": "F102 1.57, F103 1.60, F101 2.06, O71 1.88", "F101": "Al88 1.75, P100 2.06"}, "bader_charges_e": {"O71": -1.54, "Al88": 2.49, "P100": 2.25, "F101": -0.8, "sum over the atoms from the gas": -0.14}, "gap_eV": {"r²SCAN+rVV10": 4.14, "HSE06-D3(BJ)": 5.05}, "dipole_e_Å": -0.89}, {"state": "the path's end", "is": "a minimum", "energy_eV": -2.26, "lengths_Å": {"F101–P100": 3.52, "Al88–F101": 1.65, "O71–P100": 1.63}, "bonded_neighbours_Å": {"O71": "P100 1.63, Al88 1.88, Al89 1.99", "Al88": "F101 1.65, O82 1.71, O61 1.79, O71 1.88", "P100": "F103 1.57, F102 1.59, O71 1.63", "F101": "Al88 1.65"}, "bader_charges_e": {"O71": -1.6, "Al88": 2.49, "P100": 2.35, "F101": -0.85, "sum over the atoms from the gas": -0.12}, "gap_eV": {"r²SCAN+rVV10": 4.45, "HSE06-D3(BJ)": 5.52}, "dipole_e_Å": -0.82}]}, "structures": {"about": "Positions in Å of the reacting groups and the atoms that hold them, with the vacuum along +z. The minima and saddles are r²SCAN+rVV10's. The slab is periodic in its plane, so two bonded atoms may be printed a cell apart.", "the path's start": "O61 11.07 5.57 14.83; O71 8.75 6.77 16.12; O82 11.51 8.16 15.47; Al88 10.44 6.90 15.82; Al89 7.70 5.71 15.11; P100 9.03 6.23 18.27; F101 10.66 6.38 17.60; F102 8.84 7.77 18.51; F103 9.72 5.98 19.69", "the saddle": "O61 11.07 5.56 14.85; O71 8.75 6.79 16.11; O82 11.49 8.16 15.43; Al88 10.50 6.87 15.90; Al89 7.67 5.68 15.08; P100 8.53 6.57 17.97; F101 10.56 6.46 17.60; F102 8.55 8.14 18.10; F103 9.13 6.37 19.44", "the path's end": "O61 11.07 5.56 14.81; O71 8.80 6.80 16.19; O82 11.44 8.13 15.41; Al88 10.67 6.76 16.07; Al89 7.66 5.63 15.03; P100 8.00 7.59 17.37; F101 11.21 6.17 17.51; F102 7.90 9.03 16.70; F103 9.23 7.93 18.29"}, "run_times": ["search for the step's paths with the learned potential PET-MAD and D3(BJ) (103 atoms): 4,043 s on 16 vCPUs (AMD EPYC).", "starts for a second search with the learned potential PET-MAD and D3(BJ) (103 atoms): 433 s on 8 vCPUs (AMD EPYC).", "searches for saddles and their ends with a learned potential, and not DFT (103 atoms): 80 s on one shared H100.", "r²SCAN+rVV10 relaxation in VASP, with the learned potential PET-MAD choosing the steps, 9 runs (99 to 103 atoms): 182 to 479 s each on 32 vCPUs (AMD EPYC, Intel Xeon).", "r²SCAN+rVV10 single point in VASP, after a rough start in RPBE, 12 runs (99 to 103 atoms): 182 to 237 s each on 32 vCPUs (AMD EPYC, Intel Xeon).", "r²SCAN+rVV10 relaxation of a molecule in VASP, with the learned potential PET-MAD choosing the steps (4 atoms): 199 s on 8 vCPUs (Intel Xeon).", "r²SCAN+rVV10 single point of a molecule in VASP, after a rough start in RPBE (4 atoms): 167 s on 8 vCPUs (AMD EPYC).", "r²SCAN+rVV10 search for saddles and their ends in VASP, with the learned potential PET-MAD choosing the steps (103 atoms): 1,617 s on 32 vCPUs (AMD EPYC).", "rev-vdW-DF2 single point in VASP, after a rough start in RPBE, 5 runs (99 to 103 atoms): 131 to 241 s each on 16 vCPUs (AMD EPYC, Intel Xeon).", "RPBE single point in VASP, after a rough start in RPBE, 5 runs (99 to 103 atoms): 97 to 311 s each on 16 vCPUs (AMD EPYC, Intel Xeon).", "HSE06-D3(BJ) single point in VASP, after a rough start in RPBE, 5 runs (99 to 103 atoms): 241 to 606 s each on 32 vCPUs (AMD EPYC, Intel Xeon).", "rev-vdW-DF2 single point of a molecule in VASP, after a rough start in RPBE (4 atoms): 34 s on 8 vCPUs (AMD EPYC).", "RPBE single point of a molecule in VASP, after a rough start in RPBE (4 atoms): 20 s on 8 vCPUs (AMD EPYC).", "HSE06-D3(BJ) single point of a molecule in VASP, after a rough start in RPBE (4 atoms): 28 s on 8 vCPUs (AMD EPYC).", "r²SCAN+rVV10 force constants by finite differences in VASP, 4 runs (99 to 103 atoms): 1,477 to 3,136 s each on 32 vCPUs (AMD EPYC).", "r²SCAN+rVV10 force constants by finite differences in VASP (4 atoms): 601 s on 8 vCPUs (AMD EPYC)."]}